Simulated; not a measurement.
{"formula": "YAsO3", "space_group": "R-3", "property": "orbital make-up of the electronic states", "method": {"name": "r²SCAN+rVV10, with Löwdin's projections of the states", "program": "our DFT code", "known_error": "In our tests on 61 crystals, our DFT code and VASP agreed within 0.05 eV on a centre and 1 point on a share nine times in ten, but another choice of orbitals often changes a share by 10 to 60% of itself, and typically moves a centre by 0.1 eV, or by 0.3 for an early metal's d and 0.7 for a metal's p."}, "notes": ["Our DFT code projects the states on free atoms' orbitals, made orthogonal by Löwdin's method, and our own script averages over energy, so counts and shares are approximate.", "A shell's centre is the mean energy of the middle 80% of its filled states, over all its element's atoms, and its marks are the means around their 10% and 90% points. Its count includes its share of the bonds, so a formally empty shell has one too.", "What a shell has below the lowest energy that is counted, as in the 2s bands of N, O and F, is left out, so its count can be short.", "Energies are from the valence-band top, and states are counted down to −12 eV, or −17 for As 4s. A shell may have gaps between its marks, so its centre is a mean and needn't be a level. Weight in a distant band can pull a mark far out, and the centre too.", "The shares of the highest filled and the lowest empty state are means over any states that are degenerate with them. Those within 0.3 eV can differ, since a flatter band nearby can outweigh that state.", "The rest of the states lies in shells that aren't named, such as most elements' outer s, or in no orbital, as between the atoms. Most metals' empty p shells aren't projected on, so their neighbours' counts and shares take in part of that weight.", "The d shell of Y is wide enough to take in part of the neighbours' states, so its weight in the filled states can be too high.", "The remaining notes are on the crystal's structure and ground state.", "The gap in r²SCAN+rVV10 is typically 20 to 30% too narrow, by our tests."], "caution": "The crystal's structure or ground state is in some doubt; see the notes after the results.", "values": {"filled_shells": {"Y 4d": {"electrons_per_atom": 1.2, "centre_eV": -2.71, "lower_mark_eV": -5.3, "upper_mark_eV": -0.8}, "As 4s": {"electrons_per_atom": 1.3, "centre_eV": -6.37, "lower_mark_eV": -8.7, "upper_mark_eV": -0.2}, "As 4p": {"electrons_per_atom": 1.7, "centre_eV": -3.3, "lower_mark_eV": -4.6, "upper_mark_eV": -0.2}, "O 2p": {"electrons_per_atom": 4.9, "centre_eV": -2.26, "lower_mark_eV": -5.1, "upper_mark_eV": -0.5}}, "shares_within_0.3_eV_of_the_valence_band_top_percent": {"O 2p": 61, "As 4p": 19, "As 4s": 14, "Y 4d": 3, "the rest": 3}, "shares_within_0.3_eV_of_the_conduction_band_bottom_percent": {"As 4p": 39, "Y 4d": 29, "O 2p": 8, "the rest": 23}, "shares_of_the_highest_filled_state_percent": {"O 2p": 61, "As 4p": 20, "As 4s": 14, "Y 4d": 3, "the rest": 2}, "shares_of_the_lowest_empty_state_percent": {"As 4p": 39, "Y 4d": 30, "O 2p": 6, "the rest": 24}}, "structure": {"cell": {"a": 6, "c": 16.098}, "sites": [["Y", "6c", 0, 0, 0.133], ["As", "6c", 0, 0, 0.3139], ["O", "18f", 0.0506, 0.4972, 0.4154]], "relaxed_in": "r²SCAN+rVV10", "starting_structure": "a calculated one from the Alexandria database"}, "ground_state": {"method": "r²SCAN+rVV10", "program": "our DFT code", "energy_above_hull_meV_per_atom": 156, "magnetic_order": "none"}, "notes_on_the_results": {"notes": ["The remaining notes are on the crystal's structure and ground state.", "Another structure of this formula, one built by analogy with a form of LaAsO₃, in space group P2_1/m, lies 82 meV per atom below the crystal."]}, "run_times": {"this_property": ["Our DFT code, r²SCAN+rVV10 single point with density of states (10 atoms, 5×5×5 k-mesh, 11×11×11 k-mesh for the density of states): 17 s on 16 vCPUs (AMD EPYC)."]}}